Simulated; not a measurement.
{"title": "The residual resistivity of NiSi (MnP type) with P on sites of Si, 6.2 for each 100 of all its sites, which is 12% of its Si sites", "composition, at.%": {"Ni": 50.0, "Si": 43.8, "P": 6.2}, "the perfect crystal": "NiSi (MnP type), Pnma (62)", "series": ["The residual resistivity of NiSi (MnP type) with P on sites of Si", "The residual resistivity of NiSi (MnP type) with defects, about 6 for each 100 of all the crystal's sites", "The residual resistivity of silicides with P on sites of Si, about 6 for each 100 of all the crystal's sites"], "method": "The Kubo–Greenwood formula, summed by our own script on the levels and velocities of plane-wave PAW DFT in VASP 6.6.1, in r²SCAN, PBEsol and LDA, all on structures that PBEsol relaxed at 400 eV on 2×2×2 k-points. Each method has one self-consistent run on each cell, on 8 other inequivalent k-points, at 400 eV, with a Gaussian smearing of 0.1 eV and the PBE PAW datasets Si, P and Ni. These cells have no spin, since PBEsol, begun with parallel moments, had kept none over 0.15 μB by the end of its relaxation, though its iterations can lose weak ones. A periodic cell conducts perfectly by itself, so each one's conductivity, as a mean over directions, was summed with an added scattering rate η of 0.1 to 0.5 eV (a Lorentzian's half width), and fitted to 1/(ρ + aη) + cη. The result is the cells' mean ρ, and the extrapolation is our own. The atoms are at rest, so it leaves out phonons, as well as grain boundaries, surfaces, spin–orbit coupling and localisation beyond the cell.", "structures found by": "Three supercells of different shapes each had 96 Ni and 96 Si sites. In each, 12 random Si atoms were replaced by P. Each cell was shaken and relaxed on the learned potential PET-MAD, and PBEsol then relaxed its atoms and its cell. The disorder is frozen in, and wasn't annealed. We didn't calculate whether the crystal would hold so much, or would hold it in this form, so a real film may instead have other defects, clusters or a second phase.", "our tests": "We compared about 680 of our results with about 3 defects for each 100 sites, in PBEsol, with the dilute limit by another method and program, which they needn't match exactly. In hosts with ample carriers, about 530 defects with no spin gave a median of 0.99 times that limit, with four fifths between 0.78 and 1.22 times, and all between 0.3 and 2.5. Another 70 weak scatterers, whose limit is under 5 µΩ·cm, gave 0.8 to 2.3 times, and 34 that were run with spin 0.2 to 1.9. In semimetals and other hosts with few carriers, 46 gave 0.1 to 3.3 times. That leaves out the cases that we call unresolved and ten whose guests lay in another place, and no larger amount was compared. The functionals share these errors, so their spread is no bound on them.", "lab check": "This method narrowly passed its lab check on crystals. r²SCAN (or PBEsol, for three with moments) was off by a factor of 1.32 on average, where our limit for passing is 1.35, against the measured residual resistivities of 21 crystals with 2 to 26% of vacancies or solutes. It gave 0.6 to 1.3 times the measured value, but 3.5 times for one nitride whose perfect crystal is unstable. It put in the right order all ten pairs that differ only in amount, and whose measured values differ by over 20%. None had interstitials or exchanged atoms, and none was of NiAl, TiN, Ru, Mo, Rh or Ir.", "doubts": ["Some of these results are doubtful; see the notes after them."], "results": {"r²SCAN": {"the residual resistivity, in µΩ·cm": 13.3, "the same from each cell alone, µΩ·cm": [14.7, 12.6, 12.7], "the same from η of 0.2 to 0.6 eV, µΩ·cm": 16.0, "the same for the perfect crystal, which should give zero, µΩ·cm": 0.9, "states at the Fermi level, per eV and atom": 0.3, "the perfect crystal's states there": 0.26}, "PBEsol": {"the residual resistivity, in µΩ·cm": 13.3, "the same from each cell alone, µΩ·cm": [15.0, 12.4, 12.7], "the same from η of 0.2 to 0.6 eV, µΩ·cm": 16.3, "the same for the perfect crystal, which should give zero, µΩ·cm": 1.0, "states at the Fermi level, per eV and atom": 0.32, "the perfect crystal's states there": 0.27}, "LDA": {"the residual resistivity, in µΩ·cm": 13.4, "the same from each cell alone, µΩ·cm": [15.0, 12.5, 12.6], "the same from η of 0.2 to 0.6 eV, µΩ·cm": 16.4, "the same for the perfect crystal, which should give zero, µΩ·cm": 0.9, "states at the Fermi level, per eV and atom": 0.32, "the perfect crystal's states there": 0.27}}, "the methods' range, as % of their mean": 1, "the resistivity over the number of defects for each 100 of all the sites, µΩ·cm": {"r²SCAN": 2.1, "PBEsol": 2.1, "LDA": 2.1}, "each element's rough share of the states at the Fermi level within the atoms' spheres, in r²SCAN, %": {"Ni": 80, "Si": 16, "P": 4}, "the relaxed cells, in PBEsol": {"density, g/cm³": 6.13, "the perfect crystal's density, g/cm³": 6.09, "swelling over the perfect crystal with as many sites, % by volume (unsure by 0.5 points or more)": -0.3, "the largest principal strain of any cell against the perfect crystal, at equal volumes, % (unsure by up to 2 points)": 1.5, "rms move of the atoms from their sites, Å": 0.04, "shortest and typical distance from an atom of the first element to the nearest of the second, Å": {"P–P": [2.68, 3.19], "P–Si": [2.62, 2.65], "P–Ni": [2.19, 2.21], "Si–Si": [2.59, 2.64], "Si–Ni": [2.22, 2.27], "Ni–Ni": [2.56, 2.63]}}, "the first cell": {"vectors, Å": [[0.001, 6.661, -11.051], [-10.252, -6.66, -5.523], [-10.252, 6.658, 5.524]], "atoms, Å": [["Si", -14.46, 0.84, -5.06], ["Si", -13.72, 2.51, -2.27], ["Si", -11.18, 2.49, -0.49], ["Si", -11.9, 0.83, -3.22], ["Si", -14.48, 0.82, 0.47], ["Si", -11.14, 9.13, -6.0], ["Si", -11.88, 7.47, -8.78], ["Si", -13.73, 5.82, -7.81], ["Si", -11.19, 5.84, -6.02], ["Si", -11.91, 4.16, -8.74], ["Si", -14.47, 4.17, -5.04], ["Si", -13.76, 5.82, -2.3], ["Si", -11.91, 4.17, -3.25], ["Si", -14.45, 4.2, 0.46], ["Si", -3.49, -0.83, -2.28], ["Si", -11.9, 4.16, 2.27], ["Si", -14.48, 7.5, -5.07], ["Si", -3.48, 2.5, -7.8], ["Si", -11.15, 9.17, -0.48], ["Si", -9.34, -2.47, -5.05], ["Si", -8.6, -0.83, -2.28], ["Si", -6.05, 5.8, -11.55], ["Si", -6.75, -2.47, -3.24], ["Si", -9.34, 0.84, -10.57], ["Si", -8.6, 2.5, -7.82], ["Si", -6.05, 2.5, -6.0], ["Si", -6.79, 0.84, -8.74], ["Si", -9.33, 0.86, -5.03], ["Si", -8.64, 2.51, -2.26], ["Si", -6.03, 2.49, -0.46], ["Si", -6.79, 0.84, -3.23], ["Si", -9.34, 0.82, 0.47], ["Si", -8.62, 9.17, -7.84], ["Si", -6.77, 7.48, -8.79], ["Si", -9.33, 4.15, -10.58], ["Si", -8.59, 5.83, -7.83], ["Si", -6.02, 5.81, -6.01], ["Si", -6.77, 4.16, -8.76], ["Si", -9.36, 4.18, -5.07], ["Si", -8.59, 5.83, -2.32], ["Si", -6.02, 5.84, -0.46], ["Si", -9.3, 4.18, 0.49], ["Si", -8.61, 5.81, 3.23], ["Si", -16.29, 5.82, -11.53], ["Si", -6.77, 4.15, 2.27], ["Si", -9.29, 7.48, -5.07], ["Si", -8.63, 9.13, -2.29], ["Si", -16.28, 2.48, -5.98], ["Si", -6.76, 7.49, -3.25], ["Si", -9.33, 7.5, 0.42], ["Si", -18.87, 2.5, -2.3], ["Si", -16.29, 2.51, -0.44], ["Si", -9.35, 10.8, -5.06], ["Si", -18.87, 5.83, -7.8], ["Si", -16.31, 5.86, -6.0], ["Si", -4.23, 0.85, -5.08], ["Si", -3.49, 2.5, -2.29], ["Si", -4.2, 0.82, 0.45], ["Si", -13.7, 2.49, -13.39], ["Si", -11.18, 2.5, -11.49], ["Si", -11.91, 0.82, -14.25], ["Si", -4.19, 4.14, -10.56], ["Si", -3.49, 5.84, -7.81], ["Si", -11.15, -0.82, -11.52], ["Si", -1.65, 4.15, -8.75], ["Si", -4.18, 4.14, -5.07], ["Si", -13.72, -0.84, -7.81], ["Si", -11.16, -0.81, -5.99], ["Si", -11.9, -2.5, -8.77], ["Si", -14.46, -2.49, -5.06], ["Si", -13.74, -0.84, -2.3], ["Si", -11.16, 5.81, -11.53], ["Si", -11.9, -2.48, -3.22], ["Si", -14.47, 0.81, -10.55], ["Si", -13.75, 2.5, -7.81], ["Si", -11.17, 2.51, -5.98], ["Si", -11.9, 0.84, -8.76], ["Si", -9.28, -5.86, -5.04], ["Si", -6.03, 2.5, -11.48], ["Si", -17.0, 7.47, -8.8], ["Si", -9.32, -2.52, -10.56], ["Si", -8.63, -0.84, -7.79], ["Si", -6.05, -0.83, -6.0], ["Si", -17.04, 4.17, -3.23], ["P", -13.73, 9.16, -7.86], ["P", -14.42, 4.18, -10.61], ["P", -11.17, 5.82, -0.43], ["P", -11.18, 12.46, -5.96], ["P", -11.9, 7.48, -3.21], ["P", -6.09, 9.14, -6.0], ["P", -6.76, 4.16, -3.2], ["P", -17.01, 0.83, -3.19], ["P", -17.04, 4.16, -8.69], ["P", -11.15, -4.15, -5.94], ["P", -1.64, 0.85, -3.19], ["P", -8.62, 2.5, -13.39], ["Ni", -15.35, 0.84, -1.73], ["Ni", -12.87, 2.49, -4.49], ["Ni", -10.3, 2.52, -3.78], ["Ni", -12.78, 0.81, -1.03], ["Ni", -15.32, 7.52, -7.28], ["Ni", -12.87, 2.49, 1.04], ["Ni", -10.31, 2.51, 1.72], ["Ni", -12.79, 7.54, -6.6], ["Ni", -15.36, 4.17, -7.25], ["Ni", -12.88, 5.81, -10.03], ["Ni", -10.3, 5.81, -9.33], ["Ni", -12.78, 4.16, -6.54], ["Ni", -15.34, 4.16, -1.73], ["Ni", -12.86, 5.88, -4.49], ["Ni", -10.32, 5.85, -3.81], ["Ni", -12.74, 4.2, -1.02], ["Ni", -5.05, 4.13, -12.78], ["Ni", -12.83, 5.88, 1.05], ["Ni", -10.31, 5.86, 1.71], ["Ni", -12.76, 10.78, -6.57], ["Ni", -5.08, 0.83, -7.26], ["Ni", -12.83, 9.1, -4.47], ["Ni", -10.31, 9.12, -3.79], ["Ni", -12.75, 7.47, -1.05], ["Ni", -10.18, 4.13, -12.79], ["Ni", -7.74, -0.83, -4.49], ["Ni", -5.16, -0.8, -3.79], ["Ni", -7.65, 4.1, -12.11], ["Ni", -10.2, 0.85, -7.25], ["Ni", -7.74, 2.5, -10.01], ["Ni", -5.17, 2.49, -9.31], ["Ni", -7.65, 0.84, -6.54], ["Ni", -10.21, 0.82, -1.73], ["Ni", -7.73, 2.56, -4.46], ["Ni", -5.19, 2.51, -3.79], ["Ni", -7.64, 0.85, -1.03], ["Ni", -10.19, 7.48, -7.28], ["Ni", -7.75, 2.49, 1.02], ["Ni", -5.17, 2.49, 1.72], ["Ni", -7.61, 7.5, -6.57], ["Ni", -10.2, 4.17, -7.26], ["Ni", -7.73, 5.81, -10.04], ["Ni", -5.16, 5.82, -9.33], ["Ni", -7.64, 4.17, -6.56], ["Ni", -10.22, 4.23, -1.71], ["Ni", -7.71, 5.78, -4.49], ["Ni", -5.18, 5.79, -3.79], ["Ni", -7.64, 4.18, -1.04], ["Ni", -10.23, 10.85, -7.25], ["Ni", -7.72, 5.88, 1.05], ["Ni", -15.45, -0.82, -3.78], ["Ni", -7.63, 10.81, -6.57], ["Ni", -10.25, 7.43, -1.74], ["Ni", -7.7, 9.21, -4.48], ["Ni", -15.43, 2.57, -9.36], ["Ni", -7.63, 7.48, -1.06], ["Ni", -10.23, 7.48, 3.83], ["Ni", -17.97, 2.44, -4.47], ["Ni", -15.44, 2.49, -3.78], ["Ni", -17.9, 0.83, -1.05], ["Ni", -10.19, 10.82, -1.74], ["Ni", -17.97, 5.75, -9.99], ["Ni", -15.43, 5.75, -9.34], ["Ni", -17.89, 4.14, -6.56], ["Ni", -5.07, 0.83, -1.74], ["Ni", -2.59, 2.45, -4.48], ["Ni", -10.31, -4.2, -9.32], ["Ni", -2.47, 0.84, -1.04], ["Ni", -5.1, 7.54, -7.24], ["Ni", -12.83, -4.17, -4.52], ["Ni", -10.28, -4.18, -3.81], ["Ni", -12.78, 0.84, -12.07], ["Ni", -5.06, 4.16, -7.26], ["Ni", -2.59, 5.82, -10.04], ["Ni", -10.3, -0.83, -14.87], ["Ni", -2.5, 4.16, -6.56], ["Ni", -5.1, 4.16, -1.74], ["Ni", -12.86, -0.83, -10.02], ["Ni", -10.3, -0.84, -9.32], ["Ni", -12.74, -2.52, -6.55], ["Ni", -15.34, 4.1, -12.75], ["Ni", -12.87, -0.82, -4.5], ["Ni", -10.3, -0.83, -3.79], ["Ni", -12.79, 4.15, -12.08], ["Ni", -15.32, 0.83, -7.27], ["Ni", -12.9, 2.51, -10.02], ["Ni", -10.31, 2.51, -9.31], ["Ni", -12.77, 0.84, -6.56], ["Ni", -10.18, 0.87, -12.79], ["Ni", -7.74, -4.15, -4.47], ["Ni", -15.4, 2.51, 1.75], ["Ni", -7.66, 0.89, -12.12], ["Ni", -10.22, -2.53, -7.23], ["Ni", -7.75, -0.82, -10.02], ["Ni", -15.44, 5.84, -3.8], ["Ni", -7.65, -2.51, -6.56]]}, "notes_on_the_results": {"doubts": ["In PBEsol and LDA a higher range of η moves the value by over 20%."]}, "run_times": ["relaxations with the learned potential PET-MAD, and not DFT, 4 runs (192 atoms): 29 to 35 s each on 4 vCPUs (AMD EPYC).", "PBEsol test for moments, in VASP, 4 runs (192 atoms): 873 to 1,887 s each on 32 vCPUs (AMD EPYC, Intel Xeon).", "PBEsol relaxation, in VASP, 4 runs (192 atoms): 1,299 to 1,819 s each on 32 vCPUs (AMD EPYC, Intel Xeon).", "r²SCAN single point with optical matrix elements, in VASP, 6 runs (192 atoms): 1,381 to 3,884 s each on 32 vCPUs (AMD EPYC, Intel Xeon).", "PBEsol single point with optical matrix elements, in VASP, 6 runs (192 atoms): 1,087 to 1,924 s each on 32 vCPUs (AMD EPYC, Intel Xeon).", "LDA single point with optical matrix elements, in VASP, 6 runs (192 atoms): 884 to 1,980 s each on 32 vCPUs (AMD EPYC, Intel Xeon)."]}